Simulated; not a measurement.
{"reaction": "[Au(NO₃)(H₂O)] ⇌ [Au(NO₃)(OH)]⁻ + H⁺", "what": "Loss of a proton from Au(I) with 1 × nitrate, at a net charge of 0", "ligand": {"name": "nitrate", "as_a_neutral_molecule": "HNO₃", "SMILES_without_its_movable_protons,_and_with_its_donors_numbered": "[O-:1][N+]([O-:2])=[O:3]"}, "about": "An equilibrium in water at 25 °C and infinite dilution, of the sort that decides what wet etches, cleans and polishes dissolve and keep in solution. A complex here has one central atom, and is given in its lowest form found, with whatever number of bound waters that has. Ions and ligands are crossed to fill series, so many of these species would really precipitate, polymerise or react further, or form too slowly to be seen, and none of that is considered.", "series": ["Loss of a proton from M(I) with 1 × nitrate, at a net charge of 0", "Loss of a proton from Au(I) with 1 × L, at a net charge of 0", "Loss of a proton from Au(I) with n × nitrate, at a net charge of +1 − n", "Loss of a proton from Au(I) with 1 × nitrate, at a net charge of q"], "method": {"solvent": "There are two models of the water, both inside a continuum. The fuller one gives each solute 12 explicit outer waters, beyond any that are bound to its centre. The other has no outer waters. The continuum has no hydrogen bonds, and hydrates small or highly charged ions too weakly, so without outer waters a reaction that neutralises charge is often too favourable by many powers of ten.", "structures": "The learned potential OrbMol-v2, with a cheap continuum and corrections from DFT, searched the number of bound waters, the donors, the protons' places, the shape and the conformation. The lowest forms were then relaxed in B3LYP-D4 by PySCF, in C-PCM water with SMD's radii, with def2-SVP on H to F, def2-TZVP on heavier atoms (less the main groups' f functions), and diffuse functions on N, chalcogens and halogens. They were ranked by their free energy in ωB97M-V, the main method, less 8 kJ/mol for each bound water, which is our estimate of its gain from outer waters. The lowest was given outer waters, as were any close second and any likely form with one or two more bound waters, which may last only among outer ones. The lowest of those was then taken, by that method and the potential's vibrations, or by DFT's own where those were in doubt. It's used in every method. The model with no outer waters uses the form from which that cluster was begun, which needn't be its own lowest. Except under its clusters, a species is described below as it is with no outer waters.", "outer_waters": "The learned potential searched about 250 arrangements of the outer waters on that form, and B3LYP-D4 relaxed the whole of the likeliest cluster in which the solute keeps its protons and ligands. Its vibrations are from one-sided differences of DFT's forces, less the potential's estimate of their anharmonic error. A solute X has the chemical potential of X(H₂O)₁₂, less that of (H₂O)₁₂ at a twelfth of the liquid's concentration. One minimum so stands for the liquid's many arrangements. Bound waters may come off as it relaxes, which leaves more than 12 outer ones, and those further ones are subtracted at water's own chemical potential. The solute's conformation isn't searched again among the waters, so it may keep an inner hydrogen bond that they would really open. A free ligand, or an ion with only water's ligands, usually has the mean of two or three independent searches. Any CCSD(T) value with outer waters is ωB97M-V's, plus what CCSD(T) changes in the reaction without them, in which each proton is for this counted as H₃O⁺ less H₂O. There is none if a species has another form among the waters.", "free_energies": "All methods share the terms for nuclear motion: a rigid rotor with B3LYP-D4's unscaled harmonic vibrations, from differences of its forces, with Grimme's free-rotor entropy for modes under about 100 cm⁻¹. Small imaginary wavenumbers, which waters' nearly free turns often give, count as real. The terms include the spin's multiplicity and the symmetry number, which for a complex and its clusters is that of its donors on the nearest ideal polyhedron, halved if it's chiral and its ligand isn't. A linear complex has the whole molecule's, if that is larger. Other forms, conformers and orbital degeneracy aren't counted. Solutes are at 1 mol/L, and water is the pure liquid.", "energies": "Final energies are single points by PySCF, in the def2-TZVPD basis with density fitting, in SMD's continuum of water at 25 °C, with SMD18's radii for Br and I and at least 2 Å for each metal. Elements past Kr have def2's scalar-relativistic core potentials, and there is no other relativity, no spin–orbit coupling and no counterpoise correction. The second continuum is C-PCM, with 1.2 times the van der Waals radii (1.32 Å for H, and at least 2.4 Å for metals) and no surface tensions. The values in a vacuum are on the same structures. There most ions with two or more negative charges don't bind their last electrons, which only the basis holds in. CCSD(T) is a composite estimate of its basis limit in a vacuum, with ωB97M-V's solvation energy added: Hartree–Fock in quadruple zeta, MP2's correlation extrapolated from triple and quadruple zeta (both by PySCF), and Psi4's DLPNO-CCSD(T) less its local MP2 in triple zeta, with its normal cut-offs, but for a tight one on pairs and looser ones on triples. The bases are jun-cc-pV(n+d)Z for H, B to F and Al to Cl, cc-pwCVnZ for the d block, and aug-cc-pwCVnZ less its highest diffuse shell for the heavier p block, with core potentials from Cu on. The d block's outer cores and the heavier p block's d shells are correlated, and other cores are frozen. On 14 small reactions of ours, the local approximation was 0.014 eV (0.6% of their mean size) from canonical CCSD(T) on average, and at most 0.04 eV (3%), and bound every complex a little too weakly.", "water": "With outer waters, a water molecule's chemical potential is the step from (H₂O)₁₂ to (H₂O)₁₃, by the means of about 16 searches of each. Without them, it's that of one molecule in the continuum, at 55.34 mol/L.", "protons": "With outer waters, the proton's chemical potential is calculated, as the step from (H₂O)₁₂ to H⁺(H₂O)₁₂. Without them it isn't calculated: its hydration free energy is −1112.5 kJ/mol, which Tissandier and colleagues derived from measurements (as given by Kelly, Cramer and Truhlar, J. Phys. Chem. B 111, 408).", "properties": "Charges, spins and Wiberg's bond orders are of ωB97M-V's orbitals in SMD, in intrinsic atomic orbitals that are built on the free atoms' Hartree–Fock orbitals. The frontier levels are that calculation's too, where the lowest empty one is often a diffuse state, and the dipole is about the centre of mass.", "tests": "Of 464 species that were searched again with twice the starts, 13 came out over 14 kJ/mol lower with outer waters, which is 2.5 powers of ten in a constant, and 13 as much higher. The largest fall was 25 kJ/mol. Of 925 searches of outer waters on ions that had several, 1 ended over 25 kJ/mol above their middle one, or the lower of two. Such a stray is left out, but wouldn't be noticed in a complex with a ligand, which nearly always has only one. In 189 reactions with no outer waters, ωB97M-V/def2-QZVPPD was 2.9 kJ/mol from the main method on average (4.2% of their free energies' mean size). In 189 reactions with no outer waters, ωB97M-V by Psi4 was 0.9 kJ/mol from the main method on average (1.3% of their free energies' mean size).", "runs": "The runs below include those on rival forms, whose warnings needn't apply to the forms that are used."}, "results": [{"model": "with 12 outer waters", "equation": "[Au(NO₃)(H₂O)] ⇌ [Au(NO₃)(OH)]⁻ + H⁺", "known_error": "Against 183 pKa values of complexes and oxoacids that were measured, or follow from measured constants, ωB97M-V's values with 12 outer waters were 1.6 powers of ten off on average (26% of their mean size), with a mean error of −0.3. The other methods' average misses were: PBE0-D3(BJ) 2.2, r²SCAN-D4 2.6, CCSD(T) 2.1 (on 81). Between like-charged cases that differ only in the ion or the ligand, the 1548 changes were off by 55% of their measured mean size, and 90% of the 1221 of a power of ten or more had the right sign. Within one oxidation state, the 563 changes were off by 80% of their measured mean size, and 85% of the 362 of a power of ten or more had the right sign. The check of ωB97M-V, whose marks were 2 powers of ten, 50% and 85%, was missed. For the 50 with this case's charges, the mean error was −1.0, with a standard deviation of 2.2. Too few have this ion or this ligand to give an error for those.", "scatter": "Independent searches of one solute's outer waters scatter by about 6 kJ/mol, which here is a standard deviation of about 1.4 in the value.", "pKa": {"ωB97M-V": 5.2, "PBE0-D3(BJ)": 4.8, "r²SCAN-D4": 3.6, "CCSD(T)": 4.7}, "agreement": "The 4 methods agree in sign, and span 1.6, or 31% of ωB97M-V's value. They share the structures and the model of the water, whose errors aren't in that spread."}, {"model": "with no outer waters", "equation": "[Au(NO₃)(H₂O)] ⇌ [Au(NO₃)(OH)]⁻ + H⁺", "known_error": "Against 184 pKa values of complexes and oxoacids that were measured, or follow from measured constants, ωB97M-V's values with no outer waters were 3.7 powers of ten off on average (61% of their mean size), with a mean error of −1.6. The other methods' average misses were: PBE0-D3(BJ) 3.7, r²SCAN-D4 3.6, LC-ωPBE-D3(BJ) 3.8, CCSD(T) 4.3 (on 98). Between like-charged cases that differ only in the ion or the ligand, the 1583 changes were off by 91% of their measured mean size, and 87% of the 1256 of a power of ten or more had the right sign. Within one oxidation state, the 564 changes were off by 118% of their measured mean size, and 85% of the 363 of a power of ten or more had the right sign. The check of ωB97M-V, whose marks were 2 powers of ten, 50% and 85%, was missed. For the 51 with this case's charges, the mean error was −1.4, with a standard deviation of 3.9. Too few have this ion or this ligand to give an error for those.", "pKa": {"ωB97M-V": 3.1, "PBE0-D3(BJ)": 4.3, "r²SCAN-D4": 2.3, "LC-ωPBE-D3(BJ)": 5.6, "CCSD(T)": 4.3}, "agreement": "The 5 methods agree in sign, and span 3.3, or 106% of ωB97M-V's value. They share the structures and the model of the water, whose errors aren't in that spread.", "in_another_continuum": {"ωB97M-V in C-PCM": 2.3}}], "free_energy's_parts_kJ_per_mol": {"ωB97M-V energy in a vacuum": 1302.2, "ωB97M-V SMD solvation": -120.9, "the protons' cited hydration": -1112.5, "B3LYP-D4 nuclear motion, with spin and symmetry": -51.0, "total with no outer waters": 17.8, "ωB97M-V change to the model with outer waters": 11.9, "total with 12 outer waters": 29.7}, "species": [{"species": "[Au(NO₃)(H₂O)]", "spin": "singlet", "coordination_number": 2, "shape": "linear", "opposite_each_other": ["H₂O and O of NO₃"], "bonds_to_the_centre": [{"donor": "O of NO₃", "B3LYP-D4_lengths_Å": [2.046], "ωB97M-V_bond_orders": [0.35]}, {"donor": "H₂O", "B3LYP-D4_lengths_Å": [2.078], "ωB97M-V_bond_orders": [0.3]}], "ωB97M-V_charges_e": {"Au": 0.59, "NO₃": -0.77, "H₂O": 0.19}, "most_positive_proton": {"on": "O", "ωB97M-V_charge_e": 0.455, "B3LYP-D4_bond_length_Å": 0.975}, "ωB97M-V_levels_eV": {"highest filled": -9.849, "lowest empty": 0.547}, "ωB97M-V_dipole_D": 13.67, "ωB97M-V_SMD_solvation_energy_kJ_per_mol": -94.8, "CCSD_T1_diagnostic": 0.0177, "B3LYP-D4_zero_point_energy_kJ_per_mol": 107.1, "symmetry_number": 1, "searched": {"relaxations by the learned potential": 176, "constitutions ranked by DFT": 8, "forms that DFT began to relax": 9}, "B3LYP-D4_harmonic_wavenumbers_cm⁻¹": "21 80 93 170 173 310 438 592 730 773 788 803 1027 1308 1524 1586 3707 3774", "B3LYP-D4_atoms_Å": "Au 0.000 0.000 0.000; O 2.222 1.591 -3.004; N 1.261 1.181 -2.361; O 1.524 0.698 -1.172; O 0.102 1.202 -2.766; O -1.424 -0.726 1.327; H -2.272 -0.250 1.264; H -1.635 -1.665 1.173", "its_clusters_with_outer_waters": [{"hydrogen_bonds_given_to_the_outer_waters": 2, "hydrogen_bonds_taken_from_them": 3, "ωB97M-V_charge_on_them_e": 0.14, "B3LYP-D4_bonds_to_the_centre_Å": {"O of NO₃": [2.057], "H₂O": [2.047]}, "ωB97M-V_chemical_potential_less_that_with_no_outer_waters_kJ_per_mol": -6.3}], "the_first_cluster's_B3LYP-D4_atoms_Å": "Au 0.000 0.000 0.000; O 2.645 3.011 -0.760; N 1.734 2.370 -0.249; O 1.549 1.158 -0.701; O 1.012 2.802 0.649; O -1.528 -1.178 0.685; H -2.374 -1.033 0.131; H -1.294 -2.163 0.643; O 1.359 0.323 -3.428; H 1.582 0.793 -2.603; H 1.503 -0.627 -3.199; O 1.755 -2.312 -2.716; H 0.898 -2.775 -2.520; H 2.269 -2.361 -1.896; O -5.231 -0.089 1.566; H -4.412 0.180 2.044; H -5.589 -0.831 2.078; O -2.989 1.725 -1.597; H -2.533 2.117 -0.815; H -2.289 1.439 -2.224; O -0.847 -3.680 0.466; H -1.548 -4.300 0.718; H -0.776 -3.745 -0.522; O -2.522 -1.820 -2.953; H -3.051 -1.591 -2.162; H -2.089 -0.970 -3.207; O -1.959 2.748 0.769; H -0.986 2.740 0.743; H -2.198 2.050 1.418; O -3.693 -0.691 -0.641; H -3.505 0.224 -0.990; H -4.360 -0.566 0.077; O -1.329 0.604 -3.553; H -0.337 0.520 -3.528; H -1.538 0.950 -4.433; O -0.618 -3.545 -2.232; H -1.346 -2.922 -2.524; H -0.732 -4.352 -2.756; O -2.720 0.651 2.495; H -2.203 -0.090 2.118; H -2.468 0.701 3.429; O 2.981 -3.348 -4.983; H 2.565 -3.023 -4.151; H 3.230 -4.264 -4.792"}, {"species": "[Au(NO₃)(OH)]⁻", "spin": "singlet", "coordination_number": 2, "shape": "linear", "opposite_each_other": ["O of NO₃ and OH"], "bonds_to_the_centre": [{"donor": "O of NO₃", "B3LYP-D4_lengths_Å": [2.072], "ωB97M-V_bond_orders": [0.29]}, {"donor": "OH", "B3LYP-D4_lengths_Å": [1.999], "ωB97M-V_bond_orders": [0.47]}], "ωB97M-V_charges_e": {"Au": 0.49, "NO₃": -0.81, "OH": -0.68}, "most_positive_proton": {"on": "O", "ωB97M-V_charge_e": 0.382, "B3LYP-D4_bond_length_Å": 0.97}, "ωB97M-V_levels_eV": {"highest filled": -9.346, "lowest empty": 0.783}, "ωB97M-V_dipole_D": 4.68, "ωB97M-V_SMD_solvation_energy_kJ_per_mol": -215.7, "CCSD_T1_diagnostic": 0.0178, "B3LYP-D4_zero_point_energy_kJ_per_mol": 73.2, "symmetry_number": 1, "searched": {"relaxations by the learned potential": 176, "constitutions ranked by DFT": 4, "forms that DFT began to relax": 9}, "B3LYP-D4_harmonic_wavenumbers_cm⁻¹": "36 77 101 178 191 298 537 731 782 803 867 1054 1310 1497 3781", "B3LYP-D4_atoms_Å": "Au 0.000 0.000 0.000; O 0.070 -0.945 1.843; N -0.041 -2.235 1.936; O -0.193 -2.913 0.919; O 0.013 -2.716 3.070; O -0.051 0.961 -1.752; H -0.061 1.910 -1.554", "its_clusters_with_outer_waters": [{"hydrogen_bonds_given_to_the_outer_waters": 1, "hydrogen_bonds_taken_from_them": 5, "ωB97M-V_charge_on_them_e": -0.23, "B3LYP-D4_bonds_to_the_centre_Å": {"O of NO₃": [2.067], "OH": [2.012]}, "ωB97M-V_chemical_potential_less_that_with_no_outer_waters_kJ_per_mol": -1.4}], "the_first_cluster's_B3LYP-D4_atoms_Å": "Au 0.000 0.000 0.000; O -1.911 -0.352 0.706; N -2.598 -1.398 0.336; O -2.124 -2.175 -0.492; O -3.702 -1.544 0.852; O 1.888 0.390 -0.576; H 2.007 1.362 -0.495; O 1.938 3.146 -0.019; H 1.440 3.034 0.832; H 2.794 3.519 0.239; O 1.796 -3.293 0.986; H 2.289 -2.455 1.133; H 1.407 -3.210 0.085; O -0.884 -0.784 3.519; H 0.008 -0.367 3.478; H -1.345 -0.451 2.731; O 1.622 0.381 3.372; H 2.222 -0.070 2.723; H 2.121 0.442 4.200; O 0.244 -4.928 4.795; H 1.118 -4.632 5.088; H 0.032 -4.353 4.015; O 2.181 -1.193 -2.686; H 2.108 -0.501 -1.968; H 1.797 -0.784 -3.475; O 0.568 -3.070 -1.519; H 1.106 -2.384 -1.993; H -0.257 -2.622 -1.260; O -0.408 -3.382 2.639; H -0.571 -2.462 2.953; H 0.380 -3.317 2.046; O 3.077 -0.841 1.424; H 2.723 -0.335 0.627; H 4.042 -0.770 1.389; O 0.560 2.743 2.317; H -0.394 2.550 2.173; H 0.935 1.920 2.704; O -2.192 2.262 1.926; H -2.647 2.258 2.782; H -2.328 1.364 1.571; O 0.037 -5.285 -3.081; H -0.450 -4.971 -3.857; H 0.211 -4.472 -2.549"}], "run_times": ["a search by a learned potential (OrbMol-v2, with a cheap continuum), with single points and forces by B3LYP-D4 in C-PCM water in PySCF, 2 runs (13 to 14 atoms): 115 to 148 s each on 8 vCPUs (AMD EPYC, Intel Xeon).", "relaxation of the likeliest forms by B3LYP-D4 in C-PCM water, in PySCF (11 atoms): 377 s on 8 vCPUs (AMD EPYC).", "a search by a learned potential (OrbMol-v2, with a cheap continuum), with single points by B3LYP-D4 in C-PCM water in PySCF (3 atoms): 18 s on 8 vCPUs (AMD EPYC).", "relaxation of the likeliest forms by B3LYP-D4 in C-PCM water, in PySCF, 2 runs (3 to 10 atoms): 17 to 252 s each on 4 vCPUs (AMD EPYC).", "vibrations by B3LYP-D4 in C-PCM water, in PySCF, 3 runs (3 to 8 atoms): 5 to 172 s each on 4 vCPUs (AMD EPYC).", "def2-TZVPD single points in PySCF, in four functionals in SMD water, and in ωB97M-V also in C-PCM and a vacuum, 3 runs (3 to 8 atoms): 11 to 148 s each on 4 vCPUs (AMD EPYC).", "a search for forms with more bound waters by a learned potential (OrbMol-v2, with a cheap continuum), with single points by B3LYP-D4 in C-PCM water in PySCF, 2 runs (10 to 11 atoms): 28 to 38 s each on 8 vCPUs (AMD EPYC).", "a search of outer waters by a learned potential (OrbMol-v2, with a cheap continuum), 2 runs (43 to 44 atoms): 457 to 879 s each on 32 vCPUs (AMD EPYC, Intel Xeon).", "relaxation with outer waters by B3LYP-D4 in C-PCM water, in PySCF, 2 runs (43 to 44 atoms): 341 to 539 s each on 16 vCPUs (AMD EPYC).", "vibrations with outer waters by B3LYP-D4 in C-PCM water, in PySCF, 2 runs (43 to 44 atoms): 1,736 to 1,996 s each on 32 vCPUs (AMD EPYC, Intel Xeon).", "def2-TZVPD single points in PySCF, in three functionals in SMD water, 2 runs (43 to 44 atoms): 614 to 723 s each on 16 vCPUs (AMD EPYC)."]}